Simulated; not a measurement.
{"formula": "HoAl3(BO3)4", "space_group": "R32", "property": "orbital make-up of the electronic states", "method": {"name": "r²SCAN, with Löwdin's projections of the states", "program": "our DFT code", "known_error": "In our tests on 61 crystals, our DFT code and VASP agreed within 0.05 eV on a centre and 1 point on a share nine times in ten, but another choice of orbitals often changes a share by 10 to 60% of itself, and typically moves a centre by 0.1 eV, or by 0.3 for an early metal's d and 0.7 for a metal's p."}, "notes": ["Our DFT code projects the states on free atoms' orbitals, made orthogonal by Löwdin's method, and our own script averages over energy, so counts and shares are approximate.", "A shell's centre is the mean energy of the middle 80% of its filled states, over all its element's atoms, and its marks are the means around their 10% and 90% points. Its count includes its share of the bonds, so a formally empty shell has one too.", "What a shell has below the lowest energy that is counted, as in the 2s bands of N, O and F, is left out, so its count can be short.", "Energies are from the valence-band top, and states are counted down to −12 eV. A shell may have gaps between its marks, so its centre is a mean and needn't be a level. Weight in a distant band can pull a mark far out, and the centre too.", "The shares of the highest filled and the lowest empty state are means over any states that are degenerate with them. Those within 0.3 eV can differ, since a flatter band nearby can outweigh that state.", "The rest of the states lies in shells that aren't named, such as most elements' outer s, or in no orbital, as between the atoms. Most metals' empty p shells aren't projected on, so their neighbours' counts and shares take in part of that weight.", "The d shell of Ho is wide enough to take in part of the neighbours' states, so its weight in the filled states can be too high.", "The remaining notes are on the crystal's structure and ground state.", "Ho is calculated as trivalent, with its 4f electrons held in the core, so their moment and levels are left out. Its PAW file is pslibrary's, regenerated with an added f projector that was set by agreement with VASP.", "The gap in r²SCAN is usually too narrow, but the 4f levels that are left out, above all Pr's and Tb's, can really lie inside a wide gap, and make the real one narrower still."], "structure": {"cell": {"a": 9.276, "c": 7.208}, "sites": [["Ho", "3a", 0, 0, 0], ["Al", "9d", 0.5556, 0, 0], ["B", "3b", 0, 0, 0.5], ["B", "9e", 0.4433, 0, 0.5], ["O", "9e", 0.5916, 0, 0.5], ["O", "9e", 0.8512, 0, 0.5], ["O", "18f", 0.033, 0.2164, 0.1872]], "relaxed_in": "r²SCAN", "starting_structure": "a measured one from the Crystallography Open Database"}, "values": {"filled_shells": {"Ho 5d": {"electrons_per_atom": 1.1, "centre_eV": -3.15, "lower_mark_eV": -6.1, "upper_mark_eV": -1.2}, "Al 3p": {"electrons_per_atom": 0.7, "centre_eV": -4.46, "lower_mark_eV": -7.0, "upper_mark_eV": -1.8}, "B 2p": {"electrons_per_atom": 1.0, "centre_eV": -4.72, "lower_mark_eV": -6.5, "upper_mark_eV": -2.4}, "O 2p": {"electrons_per_atom": 5.0, "centre_eV": -2.97, "lower_mark_eV": -6.5, "upper_mark_eV": -0.6}}, "shares_within_0.3_eV_of_the_valence_band_top_percent": {"O 2p": 96, "B 2p": 1, "Ho 5d": 1, "the rest": 1}, "shares_within_0.3_eV_of_the_conduction_band_bottom_percent": {"Ho 5d": 71, "B 2p": 15, "O 2p": 8, "Al 3p": 1, "the rest": 4}, "shares_of_the_highest_filled_state_percent": {"O 2p": 96, "B 2p": 1, "Ho 5d": 1, "the rest": 1}, "shares_of_the_lowest_empty_state_percent": {"Ho 5d": 61, "B 2p": 23, "O 2p": 9, "Al 3p": 2, "the rest": 6}}, "ground_state": {"method": "r²SCAN", "program": "our DFT code", "energy_above_hull_meV_per_atom": 0, "magnetic_order_without_4f_moments": "none"}, "run_times": {"this_property": ["Our DFT code, r²SCAN single point with density of states (20 atoms, 5×5×5 k-mesh, 11×11×11 k-mesh for the density of states): 23 s on 16 vCPUs (AMD EPYC)."]}}